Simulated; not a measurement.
{"material": "A free film of tetragonal (P4₂/nmc) Hf0.5Zr0.5O2 with (001) faces, 6 layers of cations thick, at its crystal's own lattice, with 1 × (O added as a peroxide) on each face of the cell", "series": ["A free film of tetragonal (P4₂/nmc) Hf0.5Zr0.5O2 with (001) faces, 6 layers of cations thick, at its crystal's own lattice, with both faces ended alike. What changes is the ending.", "A free film of a compound in the phase tetragonal (P4₂/nmc) with (001) faces, 6 layers of cations thick, at its crystal's own lattice, with 1 × (O added as a peroxide) on each face of the cell. What changes is the compound.", "A free film of Hf0.5Zr0.5O2 with faces that come from the fluorite cube's {100}, 6 layers of cations thick, at its crystal's own lattice, with 1 × (O added as a peroxide) on each face of the cell. What changes is the phase and its face.", "A free film of tetragonal (P4₂/nmc) Hf0.5Zr0.5O2 with (001) faces, 6 layers of cations thick, at its crystal's own lattice, with n × (O added as a peroxide) on each face of the cell. What changes is the number n."], "method": "Plane-wave PAW DFT in VASP 6.6.1, with static nuclei and a 600 eV cutoff, on a neutral periodic film of Zr6Hf6O26 with 14 Å of vacuum and a dipole correction. It was cut from the crystal's r²SCAN+rVV10 structure (indexed on a cell of 3.580, 3.580 and 5.181 Å at 90.0°, 90.0° and 90.0°), with a face of 5.063 × 5.063 Å at 90.0°. Hf and Zr fill alternate planes, which cross the film. Energies are on a 2×2 k-mesh that is shifted off Γ. Levels are on a 2×2 one with Γ, which can miss a band's edge, and so are HSE06's energies, as differences from r²SCAN+rVV10's. One-shot HSE06 is HSE06's energy and levels on r²SCAN+rVV10's orbitals, without self-consistency. There is no vibrational energy, substrate or electrode. The learned potential PET-MAD, with an electrostatic term of ours, relaxed 369 arrangements of a face on 1 cut of the crystal, with the inside held, and then 27 whole films. It also relaxed 3 starts made from the forms that like films take at another thickness or strain, in a smaller cell or in a like compound, or from its own with Hf and Zr exchanged. With steps from PET-MAD, r²SCAN+rVV10 relaxed 2 structures, and this is the lowest that keeps the phase. The others ended -0.16 eV from it. No larger cell was searched, and no other phase unless this film or a like one fell into it. Every atom was free, with no symmetry. The other functionals' values are single points on that structure and on its crystal's. By our own marks, a film keeps its phase if at most a twentieth of its middle layers' bonds break, as few are new, and as vectors they lie within 0.3 Å of the crystal's on average, and keep 40% of the differences between their lengths. A bond that moves by over 1.2 Å counts as broken.", "known_errors": ["We have no measured energy for this sort of ending.", "The crystals' ionisation energies in HSE06, one-shot or self-consistent, against 9 from photoemission on oxides and GaN: 7% off on average (our mark is 10%), and 3 are too large in size; the changes between them are 71% off (mark 50%), and 24 of 27 go the right way. This missed our marks.", "A search with twice the effort, from another seed, found a lower form, by over 0.02 J/m², in 3 of 34 films with an ending or moved ions that keep their phase. The largest gain was 0.09 J/m², or 8% of their mean surface energy.", "The records give the forms so found, but a film with no such start may have missed as much.", "In PBEsol, Quantum ESPRESSO's energies for each area differ from VASP's by 1.1% on average, in 82 of our bare films.", "On average over the 306 of our bare Hf0.5Zr0.5O2 films that had both, one-shot HSE06 differs from self-consistent HSE06 by 0.2% in the energy for each area, +0.05 eV (+0.6%) in the ionisation energy and +0.13 eV (+2.4%) in the gap."], "doubts": ["Some of these results are doubtful; see the notes after them."], "thickness_at_the_crystal's_density_nm": 1.55, "r²SCAN+rVV10_phase": "Of the 48 bonds that its middle has as cut, it has broken 0, and it has made 0 new. As vectors they lie 0.03 Å from the crystal's, and have 111% of the differences between their lengths. The coordination there is 6.4. So it keeps its phase. It is only metastable, as another film that was found lies 0.16 eV a cell (13 meV per cation) lower in r²SCAN+rVV10, at the same lattice. Of the 48 bonds that that one's middle has as cut, it has broken 6, and it has made 0 new. As vectors they lie 0.45 Å from the crystal's, and have 130% of the differences between their lengths. The coordination there is 6.5. So it has left its phase, as it was cut. Of the compound's crystals that we calculated, each turned and strained to fit, the nearest to its middle is polar orthorhombic (Pca2₁), with the atoms a root-mean-square 0.09 Å off, and the next is tetragonal (P4₂/nmc), at 0.34 Å.", "energies": {"about": "The film's energy over that of its crystal and the gases, for the area of its two faces, so it's their mean. The cell takes up 1 O2, as free molecules at 0 K.", "surface_energy_J_per_m2": {"r²SCAN+rVV10": 1.658, "r²SCAN": 1.465, "PBEsol": 1.334, "LDA": 1.439, "one-shot HSE06": 1.451, "HSE06": 1.447, "spread_as_percent_of_the_main_value": 20}, "the_compound's_usual_phase": "monoclinic (P2₁/c)", "the_film's_energy_over_that_phase's_crystal_and_the_gases_meV_per_cation": {"r²SCAN+rVV10": 536.6, "r²SCAN": 504.4, "PBEsol": 462.4, "LDA": 468.3, "one-shot HSE06": 512.5, "HSE06": 510.2}, "its_own_crystal's_part_of_that_meV_per_cation": {"r²SCAN+rVV10": 94.5, "r²SCAN": 113.7, "PBEsol": 106.7, "LDA": 84.5, "one-shot HSE06": 125.5, "HSE06": 124.3}, "coverage": "3.90 × (O added as a peroxide) per nm²", "energy_of_the_change_from_the_bare_film_eV": {"for": "each (O added as a peroxide)", "r²SCAN+rVV10": -0.072, "r²SCAN": 0.062, "PBEsol": -0.097, "LDA": -0.423, "one-shot HSE06": 0.246, "HSE06": 0.238, "methods_agree_on_the_sign": "no"}}, "r²SCAN+rVV10_stress": {"about": "The film's stress beyond its crystal's, as the mean of its two faces. It's positive where a face would shrink, and x is along the cell's first axis.", "surface_stress_N_per_m": {"xx": 2.28, "yy": 2.39, "xy": -5.81}}, "levels_eV": {"the_top's_vacuum_over_the_bottom's": {"r²SCAN+rVV10": 0.0, "r²SCAN": 0.0, "PBEsol": 0.0, "LDA": 0.0, "HSE06": 0.0}, "about_the_edges": "Against the vacuum beside each face. The film's own edges are its last filled and first empty levels, wherever in the film they lie. The crystal's edges are those of the bulk, placed by the mean potential at the middle layers' cations, so they leave out surface states and confinement.", "the_film's_own_edges": {"r²SCAN+rVV10": {"top": {"ionisation_energy": 7.35, "electron_affinity": 3.3}, "bottom": {"ionisation_energy": 7.35, "electron_affinity": 3.3}, "gap": 4.05}, "one-shot HSE06": {"top": {"ionisation_energy": 8.26, "electron_affinity": 2.79}, "bottom": {"ionisation_energy": 8.26, "electron_affinity": 2.79}, "gap": 5.47}, "HSE06": {"top": {"ionisation_energy": 8.26, "electron_affinity": 2.92}, "bottom": {"ionisation_energy": 8.25, "electron_affinity": 2.92}, "gap": 5.34}}, "the_crystal's_edges": {"r²SCAN+rVV10": {"top": {"ionisation_energy": 8.2, "electron_affinity": 3.4}, "bottom": {"ionisation_energy": 8.2, "electron_affinity": 3.4}, "gap": 4.81}, "one-shot HSE06": {"top": {"ionisation_energy": 8.92, "electron_affinity": 2.88}, "bottom": {"ionisation_energy": 8.92, "electron_affinity": 2.88}, "gap": 6.03}, "HSE06": {"top": {"ionisation_energy": 8.95, "electron_affinity": 3.01}, "bottom": {"ionisation_energy": 8.95, "electron_affinity": 3.01}, "gap": 5.94}}, "change_in_the_crystal's_ionisation_energy_from_the_bare_film_as_the_faces'_mean": {"r²SCAN+rVV10": -0.02, "one-shot HSE06": -0.01, "HSE06": 0.01, "methods_agree_on_the_sign": "too close to tell"}, "a_triplet's_energy_over_this_state_in_r²SCAN+rVV10": "about 3.9. "}, "r²SCAN+rVV10_structure": {"about": "Coordinations are Hoppe's effective ones, with their weighted bond lengths. An anion's charge is Bader's, with its hydrogens'. A face's anions are those down to 1.2 Å under its outer layer of cations.", "space_group_within_0.05_A": "Pc", "its_cut_leaves_two_like_faces": true, "the_crystal": {"coordination": 6.7, "bond_A": 2.15, "bader_charge_e": 2.68, "anions": ["8 O on 4 cations at 2.22 Å, -1.34 e"]}, "layers_of_cations_from_the_top": {"coordination": [5.8, 6.2, 6.4, 6.4, 6.2, 5.8], "bond_A": [2.108, 2.13, 2.139, 2.139, 2.13, 2.108], "bader_charge_e": [2.62, 2.67, 2.67, 2.67, 2.67, 2.62]}, "spacings_between_them_A": [2.6, 2.604, 2.601, 2.604, 2.601], "their_changes_from_the_crystal's_percent": [0.4, 0.5, 0.4, 0.5, 0.4], "each_face's_anions_and_any_foreign_ones_inside": {"top": ["1 O on 2 cations at 2.01 Å, -1.22 e", "2 O on 4 cations at 2.23 Å, -1.33 e", "2 O of a peroxide on 2 cations at 2.21 Å, -0.69 e"], "bottom": ["1 O on 2 cations at 2.01 Å, -1.22 e", "2 O on 4 cations at 2.23 Å, -1.33 e", "2 O of a peroxide on 2 cations at 2.21 Å, -0.69 e"]}, "cell_A": [[5.063, 0.0, 0.0], [0.0, 5.063, 0.0], [0.0, 0.0, 29.1]], "fractional_positions": {"O": "0.8606 0.3419 0.7592; 0.6512 0.1324 0.7589; 0.2444 0.7506 0.7555; 0.2546 0.2582 0.6901; 0.7384 0.7379 0.6899; 0.7610 0.2356 0.6689; 0.2261 0.7672 0.6675; 0.2450 0.2576 0.5995; 0.7449 0.7511 0.5993; 0.7464 0.2529 0.5800; 0.2443 0.7565 0.5792; 0.2443 0.2499 0.5098; 0.7465 0.7555 0.5094; 0.7466 0.2555 0.4906; 0.2445 0.7499 0.4902; 0.2451 0.2567 0.4207; 0.7473 0.7532 0.4200; 0.7458 0.2515 0.4007; 0.2460 0.7580 0.4005; 0.2272 0.2674 0.3325; 0.7622 0.7358 0.3311; 0.7396 0.2382 0.3100; 0.2558 0.7583 0.3099; 0.2456 0.2509 0.2445; 0.6524 0.6327 0.2411; 0.8618 0.8422 0.2408", "Zr": "0.4966 0.4981 0.7264; 0.4935 0.0039 0.6341; 0.4942 0.5042 0.5446; 0.4945 0.0039 0.4554; 0.4945 0.5042 0.3659; 0.4977 0.9983 0.2736", "Hf": "0.9993 0.9952 0.7207; 0.9906 0.5010 0.6343; 0.9940 0.0036 0.5447; 0.9943 0.5033 0.4552; 0.9915 0.0014 0.3657; 0.0004 0.4955 0.2793"}}, "notes_on_the_results": {"doubts": ["The bare film that its change counts from is only metastable, 0.13 J/m² over one that has left the phase, in r²SCAN+rVV10.", "No barrier towards the lower film was calculated, so this one may only rest on a shoulder on the way there."]}, "run_times": ["a crystal's r²SCAN+rVV10 relaxation in VASP, with steps from PET-MAD, 6 runs (12 to 24 atoms): 246 to 776 s each on 16 vCPUs (AMD EPYC, Intel Xeon).", "a search of the faces with the learned potential PET-MAD, 5 runs (36 to 38 atoms): 116 to 476 s each on 16 vCPUs (AMD EPYC, Intel Xeon).", "a film's r²SCAN+rVV10 relaxation in VASP, with steps from PET-MAD, 4 runs (36 to 38 atoms): 486 to 795 s each on 16 vCPUs (AMD EPYC, Intel Xeon).", "relaxations with the learned potential PET-MAD, 5 runs (36 to 38 atoms): 46 to 50 s each on 8 vCPUs (AMD EPYC, Intel Xeon).", "a film's single points in VASP, in r²SCAN+rVV10, r²SCAN, PBEsol and the LDA, with Bader's charges by critic2, 2 runs (36 to 38 atoms): 443 to 620 s each on 16 vCPUs (AMD EPYC, Intel Xeon).", "a film's r²SCAN+rVV10 single point in VASP, as a triplet (38 atoms): 1,145 s on 16 vCPUs (AMD EPYC).", "a film's one-shot HSE06 single point in VASP, after one in r²SCAN+rVV10, 2 runs (36 to 38 atoms): 294 to 364 s each on 16 vCPUs (AMD EPYC, Intel Xeon).", "a film's HSE06 single point in VASP, after one in r²SCAN+rVV10, 2 runs (36 to 38 atoms): 1,664 to 2,872 s each on 32 vCPUs (AMD EPYC).", "a crystal's single points in VASP, in r²SCAN+rVV10, r²SCAN, PBEsol and the LDA, with Bader's charges by critic2 (12 atoms): 248 s on 8 vCPUs (AMD EPYC).", "a crystal's one-shot HSE06 single point in VASP, after one in r²SCAN+rVV10, 3 runs (12 atoms): 81 to 210 s each on 8 vCPUs (AMD EPYC, Intel Xeon).", "a crystal's HSE06 single point in VASP, after one in r²SCAN+rVV10 (12 atoms): 675 s on 16 vCPUs (Intel Xeon).", "a crystal's single points in VASP, in r²SCAN+rVV10, r²SCAN, PBEsol and the LDA, with Bader's charges by critic2, 2 runs (12 atoms): 173 to 322 s each on 16 vCPUs (AMD EPYC).", "a crystal's HSE06 single point in VASP, after one in r²SCAN+rVV10, 2 runs (12 atoms): 929 to 1,225 s each on 32 vCPUs (AMD EPYC).", "a molecule's r²SCAN+rVV10 relaxation in VASP, with steps from PET-MAD, and its single points in the other functionals (2 atoms): 832 s on 16 vCPUs (AMD EPYC)."]}